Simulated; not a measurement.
{"material": "Os(0001) on Ca-ended CaSnO₃(010) (orthorhombic perovskite structure)", "family": "metal films on oxides and halides", "design": {"metal": "Os(0001)", "substrate": "CaSnO3(010):Ca"}, "interface": "Os(0001) on Ca-ended CaSnO₃(010) (orthorhombic perovskite structure)", "metal_structure": "hcp", "model": "A clean film on a clean face, at 0 K. It is strained to a common cell with at least six of its atoms to a layer, and never to a smaller one or a multiple of that, even where the two lattices match, so it usually meets the face at many different sites. The work of adhesion is the work to part them, or twice the metal's surface energy if that is less. The contact angle follows from it by the Young–Dupré equation.", "method": "r²SCAN+rVV10 with PAW at 450 eV, in the DFT code. The learned potential PET-MAD searched for the face's reconstruction and the film's placing, and DFT relaxed the lowest that it found, with the ceramic's lower half held and the film's outer layers rigid. There is no dipole correction. Each material's crystal and surface energy, and an insulator's band edges, were calculated once beforehand, and aren't among this design's timed runs.", "check_against_measurements": {"summary": "The work of adhesion was compared with published wetting, mostly read at second hand (Harding 1970, Ogino 1973, Li 1992, Gladkikh 2015, and others). Nearly all is of liquid drops, whose works were divided by 0.78, the median ratio of the liquids' measured tensions to the calculated surface energies. On 46 pairs, changes were 0.73 J/m² off, against 0.84 for predicting none, but changes of substrate alone were no better than predicting none, and Fe, Co and Ni on silica came out about 1 J/m² too low. So the least change is supported only for a change of metal. A single contact angle, fitted to all pairs, does better, at 0.60. Pairs that reacted in the laboratory were left out, though some are allowed here, such as Ti on MgO. The angle was not scored, and the height and the barrier are unchecked. Three pairs that were found later, on Y₂O₃ and BaTiO₃, were missed by 0.4 to 0.6 J/m², and leave those figures nearly as they are. Only 16 of the listed crystals were compared, so the rest are unchecked, as are films of Sb, Bi and compounds.", "properties": {"work of adhesion": {"bar": "missed, with an error in a change of 0.73 J/m² where at most 0.45 was allowed, and 73% of signs right where 80% were needed", "least_change_taken_as_resolved": "0.8 J/m²"}}, "failed": {"a work of adhesion's change between two substrates": "an error in a change of 0.68 J/m², against a bar of 0.45 and 0.60 for predicting no change"}}, "warnings": ["This face's ending names its highest atoms, or an ionic crystal's highest cation, which needn't make up its whole outer plane.", "A barrier below about 1 eV may be no barrier at all, since r²SCAN's Fermi level stops near its own conduction edge, which lies up to 0.8 eV below HSE06's."], "work_of_adhesion_J_per_m2": 1.17, "work_to_part_J_per_m2": 1.17, "work_to_part_before_sides_relax_J_per_m2": 1.45, "work_to_part_by_PET_MAD_J_per_m2": 0.85, "given_back_as_sides_relax_J_per_m2": {"film": 0.17, "ceramic": 0.11}, "contact_angle_degrees": 133, "metal_surface_energy_J_per_m2": 3.64, "ceramic_surface_energy_mean_of_both_faces_J_per_m2": 1.57, "first_layer_above_highest_ceramic_atom_angstrom": 2.36, "first_layer_to_nearest_ceramic_atom": {"Os–Ca": {"least_angstrom": 2.8, "mean_angstrom": 3.11, "film_atoms": 14, "film_atoms_near_the_least": 8, "near_means_within_angstrom": 0.35}, "Os–O": {"least_angstrom": 2.24, "mean_angstrom": 2.94, "film_atoms": 14, "film_atoms_near_the_least": 6, "near_means_within_angstrom": 0.35}, "Os–Sn": {"least_angstrom": 4.29, "mean_angstrom": 4.63, "film_atoms": 14, "film_atoms_near_the_least": 6, "near_means_within_angstrom": 0.35}}, "in_the_top_angstrom_of_a_cell_of_the_bare_face": "2 O and 2 Ca", "area_angstrom2": 93.5, "film_principal_strains": [0.0609, -0.0247], "angle_as_laid_between_film_shortest_in_plane_bond_and_face_shortest_repeat_degrees": 0.0, "k_mesh": [5, 2, 1], "electron_barrier_with_HSE06_edges_eV": 0.69, "ceramic_HSE06_gap_on_its_mesh_eV": 4.28, "barrier_range_over_the_middle_atoms_eV": 0.38, "barrier_definition": "The bulk's HSE06 conduction edge, lined up on the electrostatic potential at the slab's middle atoms, less the slab's r²SCAN+rVV10 Fermi level. The range is the span of those atoms' line-ups. That span is between single sites of a thin, relaxed slab, and isn't the mean's error. In 173 test designs the innermost atoms alone moved the mean by at most about 0.25 eV.", "bulk_HSE06_and_r2SCAN_edges_seconds_on_16_CPUs": 194, "crystals": ["CaSnO₃ is indexed in Pnma, with a = 5.670 Å, b = 7.870 Å, c = 5.498 Å, as DFT relaxed it. It started from the Crystallography Open Database's entry 9015404, which PET-MAD relaxed first."], "structure_relaxed_by_PET_MAD": {"cell_angstrom": [[5.498, 0.0, 0.0], [0.0, 17.011, 0.0], [0.0, 0.0, 34.05]], "elements": ["Ca", "Ca", "Ca", "Ca", "Ca", "Ca", "O", "O", "O", "O", "O", "O", "O", "O", "O", "O", "O", "O", "Sn", "Sn", "Sn", "Sn", "Sn", "Sn", "O", "O", "O", "O", "O", "O", "Ca", "Ca", "Ca", "Ca", "Ca", "Ca", "O", "O", "O", "O", "O", "O", "O", "O", "O", "O", "O", "O", "Sn", "Sn", "Sn", "Sn", "Sn", "Sn", "O", "O", "O", "O", "O", "O", "Ca", "Ca", "Ca", "Ca", "Ca", "Ca", "O", "O", "O", "O", "O", "O", "O", "O", "O", "O", "O", "O", "Sn", "Sn", "Sn", "Sn", "Sn", "Sn", "O", "O", "O", "O", "O", "O", "Ca", "Ca", "Ca", "Ca", "Ca", "Ca", "O", "O", "O", "O", "O", "O", "O", "O", "O", "O", "O", "O", "Sn", "Sn", "Sn", "Sn", "Sn", "Sn", "O", "O", "O", "O", "O", "O", "Os", "Os", "Os", "Os", "Os", "Os", "Os", "Os", "Os", "Os", "Os", "Os", "Os", "Os", "Os", "Os", "Os", "Os", "Os", "Os", "Os", "Os", "Os", "Os", "Os", "Os", "Os", "Os", "Os", "Os", "Os", "Os", "Os", "Os", "Os", "Os", "Os", "Os", "Os", "Os", "Os", "Os", "Os", "Os", "Os", "Os", "Os", "Os", "Os", "Os", "Os", "Os", "Os", "Os", "Os", "Os"], "positions_angstrom": [[2.71, 16.724, 19.481], [2.817, 5.42, 19.48], [2.841, 10.972, 19.462], [5.445, 13.788, 19.505], [5.418, 2.585, 19.51], [5.488, 8.203, 19.472], [3.274, 14.46, 19.754], [3.274, 3.203, 19.805], [3.309, 8.628, 19.771], [5.056, 11.376, 19.774], [4.807, 0.412, 19.8], [4.986, 5.932, 19.779], [1.651, 12.508, 18.203], [1.582, 1.222, 18.222], [1.644, 6.831, 18.137], [1.033, 15.366, 18.215], [1.102, 4.026, 18.186], [1.172, 9.655, 18.146], [2.722, 14.197, 17.771], [2.714, 2.861, 17.756], [2.773, 8.468, 17.728], [-0.051, 17.049, 17.776], [0.014, 5.668, 17.73], [0.045, 11.305, 17.74], [3.762, 15.95, 17.353], [3.806, 4.577, 17.357], [3.847, 10.199, 17.345], [4.428, 13.045, 17.413], [4.399, 1.768, 17.354], [4.463, 7.385, 17.326], [2.833, 11.636, 15.728], [2.784, 0.304, 15.692], [2.807, 5.953, 15.691], [5.423, 14.48, 15.746], [5.421, 3.126, 15.701], [5.457, 8.792, 15.688], [2.194, 13.968, 15.798], [2.183, 2.631, 15.777], [2.215, 8.275, 15.758], [0.522, 16.818, 15.8], [0.552, 5.44, 15.759], [0.571, 11.127, 15.77], [4.4, 13.014, 14.252], [4.392, 1.672, 14.225], [4.412, 7.343, 14.214], [3.837, 15.848, 14.233], [3.844, 4.504, 14.222], [3.851, 10.18, 14.23], [-0.014, -0.012, 13.776], [-0.004, 5.658, 13.762], [-0.003, 11.334, 13.769], [2.752, 14.165, 13.776], [2.748, 2.825, 13.766], [2.761, 8.494, 13.763], [1.065, 15.285, 13.412], [1.068, 3.942, 13.386], [1.073, 9.616, 13.395], [1.681, 12.454, 13.395], [1.676, 1.104, 13.406], [1.684, 6.776, 13.392], [2.671, 16.704, 11.799], [2.671, 5.364, 11.799], [2.671, 11.034, 11.799], [0.078, 13.869, 11.799], [0.078, 2.528, 11.799], [0.078, 8.199, 11.799], [3.321, 14.394, 11.799], [3.321, 3.053, 11.799], [3.321, 8.724, 11.799], [4.925, 11.559, 11.799], [4.925, 0.218, 11.799], [4.925, 5.888, 11.799], [1.653, 12.484, 10.271], [1.653, 1.143, 10.271], [1.653, 6.813, 10.271], [1.094, 15.319, 10.271], [1.094, 3.978, 10.271], [1.094, 9.648, 10.271], [2.748, 14.166, 9.84], [2.748, 2.826, 9.84], [2.748, 8.496, 9.84], [5.497, 17.002, 9.84], [5.497, 5.661, 9.84], [5.497, 11.331, 9.84], [3.848, 15.848, 9.361], [3.848, 4.507, 9.361], [3.848, 10.178, 9.361], [4.397, 13.013, 9.36], [4.397, 1.672, 9.36], [4.397, 7.342, 9.36], [2.863, 11.629, 7.794], [2.863, 0.289, 7.794], [2.863, 5.959, 7.794], [5.381, 14.465, 7.794], [5.381, 3.124, 7.794], [5.381, 8.794, 7.794], [2.163, 13.961, 7.878], [2.163, 2.62, 7.878], [2.163, 8.29, 7.878], [0.584, 16.796, 7.878], [0.584, 5.455, 7.878], [0.584, 11.125, 7.878], [4.324, 12.947, 6.255], [4.324, 1.606, 6.255], [4.324, 7.276, 6.255], [3.92, 15.782, 6.255], [3.92, 4.441, 6.255], [3.92, 10.112, 6.255], [0.097, 0.029, 5.933], [0.097, 5.699, 5.933], [0.097, 11.37, 5.933], [2.649, 14.205, 5.933], [2.649, 2.864, 5.933], [2.649, 8.534, 5.933], [1.015, 15.284, 5.5], [1.015, 3.944, 5.5], [1.015, 9.614, 5.5], [1.73, 12.449, 5.5], [1.73, 1.109, 5.5], [1.73, 6.779, 5.5], [3.606, 8.298, 22.034], [6.437, 8.264, 22.212], [5.34, 10.766, 22.0], [4.056, 13.105, 22.226], [8.031, 10.756, 22.242], [6.837, 13.092, 22.217], [5.784, 15.55, 22.173], [4.509, 17.83, 22.037], [8.463, 15.48, 22.149], [7.216, 18.001, 22.179], [6.116, 20.476, 22.208], [4.956, 22.867, 21.972], [8.769, 20.316, 21.968], [7.605, 22.901, 22.201], [5.001, 7.408, 24.166], [7.836, 7.452, 24.25], [6.632, 9.894, 24.246], [5.436, 12.261, 24.229], [3.945, 9.865, 24.198], [8.197, 12.287, 24.296], [7.061, 14.742, 24.258], [5.832, 17.154, 24.232], [4.322, 14.749, 24.254], [8.604, 17.151, 24.196], [7.46, 19.613, 24.229], [6.237, 22.065, 24.243], [4.63, 19.541, 24.152], [9.026, 21.992, 24.156], [3.742, 8.256, 26.395], [6.491, 8.256, 26.395], [5.313, 10.686, 26.395], [4.135, 13.116, 26.395], [8.062, 10.686, 26.395], [6.884, 13.116, 26.395], [5.706, 15.546, 26.395], [4.528, 17.976, 26.395], [8.454, 15.546, 26.395], [7.276, 17.976, 26.395], [6.098, 20.406, 26.395], [4.92, 22.836, 26.395], [8.847, 20.406, 26.395], [7.669, 22.836, 26.395], [5.051, 7.446, 28.55], [7.8, 7.446, 28.55], [6.622, 9.876, 28.55], [5.444, 12.306, 28.55], [3.873, 9.876, 28.55], [8.193, 12.306, 28.55], [7.015, 14.736, 28.55], [5.837, 17.166, 28.55], [4.266, 14.736, 28.55], [8.585, 17.166, 28.55], [7.407, 19.596, 28.55], [6.229, 22.026, 28.55], [4.659, 19.596, 28.55], [8.978, 22.026, 28.55]]}, "structure_relaxed_by_DFT": {"cell_angstrom": [[5.498, 0.0, 0.0], [0.0, 17.011, 0.0], [0.0, 0.0, 34.05]], "elements": ["Ca", "Ca", "Ca", "Ca", "Ca", "Ca", "O", "O", "O", "O", "O", "O", "O", "O", "O", "O", "O", "O", "Sn", "Sn", "Sn", "Sn", "Sn", "Sn", "O", "O", "O", "O", "O", "O", "Ca", "Ca", "Ca", "Ca", "Ca", "Ca", "O", "O", "O", "O", "O", "O", "O", "O", "O", "O", "O", "O", "Sn", "Sn", "Sn", "Sn", "Sn", "Sn", "O", "O", "O", "O", "O", "O", "Ca", "Ca", "Ca", "Ca", "Ca", "Ca", "O", "O", "O", "O", "O", "O", "O", "O", "O", "O", "O", "O", "Sn", "Sn", "Sn", "Sn", "Sn", "Sn", "O", "O", "O", "O", "O", "O", "Ca", "Ca", "Ca", "Ca", "Ca", "Ca", "O", "O", "O", "O", "O", "O", "O", "O", "O", "O", "O", "O", "Sn", "Sn", "Sn", "Sn", "Sn", "Sn", "O", "O", "O", "O", "O", "O", "Os", "Os", "Os", "Os", "Os", "Os", "Os", "Os", "Os", "Os", "Os", "Os", "Os", "Os", "Os", "Os", "Os", "Os", "Os", "Os", "Os", "Os", "Os", "Os", "Os", "Os", "Os", "Os", "Os", "Os", "Os", "Os", "Os", "Os", "Os", "Os", "Os", "Os", "Os", "Os", "Os", "Os", "Os", "Os", "Os", "Os", "Os", "Os", "Os", "Os", "Os", "Os", "Os", "Os", "Os", "Os"], "positions_angstrom": [[2.732, 16.754, 19.448], [2.809, 5.42, 19.446], [2.84, 10.94, 19.431], [5.47, 13.788, 19.46], [5.426, 2.607, 19.463], [5.518, 8.166, 19.437], [3.31, 14.506, 19.711], [3.27, 3.19, 19.715], [3.343, 8.609, 19.682], [5.036, 11.399, 19.704], [4.845, 0.413, 19.726], [4.984, 5.895, 19.695], [1.676, 12.495, 18.143], [1.612, 1.2, 18.128], [1.661, 6.81, 18.054], [1.043, 15.356, 18.152], [1.083, 3.997, 18.077], [1.163, 9.634, 18.08], [2.74, 14.203, 17.754], [2.731, 2.864, 17.725], [2.79, 8.465, 17.695], [-0.042, 17.05, 17.754], [0.007, 5.664, 17.697], [0.043, 11.302, 17.718], [3.791, 15.932, 17.29], [3.818, 4.561, 17.274], [3.86, 10.187, 17.269], [4.431, 13.044, 17.352], [4.392, 1.746, 17.28], [4.456, 7.367, 17.243], [2.842, 11.659, 15.733], [2.796, 0.327, 15.703], [2.811, 5.971, 15.688], [5.424, 14.5, 15.749], [5.426, 3.145, 15.704], [5.458, 8.81, 15.686], [2.194, 13.977, 15.77], [2.184, 2.636, 15.738], [2.209, 8.282, 15.722], [0.537, 16.818, 15.766], [0.562, 5.447, 15.719], [0.582, 11.137, 15.741], [4.411, 13.038, 14.224], [4.408, 1.697, 14.192], [4.427, 7.372, 14.176], [3.829, 15.874, 14.204], [3.835, 4.53, 14.184], [3.84, 10.208, 14.197], [-0.007, 0.0, 13.775], [0.001, 5.669, 13.756], [0.002, 11.347, 13.768], [2.751, 14.18, 13.777], [2.748, 2.837, 13.763], [2.761, 8.507, 13.76], [1.072, 15.303, 13.375], [1.078, 3.963, 13.346], [1.08, 9.638, 13.36], [1.674, 12.477, 13.361], [1.672, 1.123, 13.368], [1.679, 6.799, 13.352], [2.671, 16.704, 11.799], [2.671, 5.364, 11.799], [2.671, 11.034, 11.799], [0.078, 13.869, 11.799], [0.078, 2.528, 11.799], [0.078, 8.199, 11.799], [3.321, 14.394, 11.799], [3.321, 3.053, 11.799], [3.321, 8.724, 11.799], [4.925, 11.559, 11.799], [4.925, 0.218, 11.799], [4.925, 5.888, 11.799], [1.653, 12.484, 10.271], [1.653, 1.143, 10.271], [1.653, 6.813, 10.271], [1.094, 15.319, 10.271], [1.094, 3.978, 10.271], [1.094, 9.648, 10.271], [2.748, 14.166, 9.84], [2.748, 2.826, 9.84], [2.748, 8.496, 9.84], [5.497, 17.002, 9.84], [5.497, 5.661, 9.84], [5.497, 11.331, 9.84], [3.848, 15.848, 9.361], [3.848, 4.507, 9.361], [3.848, 10.178, 9.361], [4.397, 13.013, 9.36], [4.397, 1.672, 9.36], [4.397, 7.342, 9.36], [2.863, 11.629, 7.794], [2.863, 0.289, 7.794], [2.863, 5.959, 7.794], [5.381, 14.465, 7.794], [5.381, 3.124, 7.794], [5.381, 8.794, 7.794], [2.163, 13.961, 7.878], [2.163, 2.62, 7.878], [2.163, 8.29, 7.878], [0.584, 16.796, 7.878], [0.584, 5.455, 7.878], [0.584, 11.125, 7.878], [4.324, 12.947, 6.255], [4.324, 1.606, 6.255], [4.324, 7.276, 6.255], [3.92, 15.782, 6.255], [3.92, 4.441, 6.255], [3.92, 10.112, 6.255], [0.097, 0.029, 5.933], [0.097, 5.699, 5.933], [0.097, 11.37, 5.933], [2.649, 14.205, 5.933], [2.649, 2.864, 5.933], [2.649, 8.534, 5.933], [1.015, 15.284, 5.5], [1.015, 3.944, 5.5], [1.015, 9.614, 5.5], [1.73, 12.449, 5.5], [1.73, 1.109, 5.5], [1.73, 6.779, 5.5], [3.632, 8.275, 21.997], [6.485, 8.22, 22.143], [5.305, 10.706, 22.0], [4.06, 13.06, 22.159], [7.952, 10.686, 22.194], [6.853, 13.062, 22.158], [5.73, 15.501, 22.131], [4.533, 17.841, 22.01], [8.401, 15.407, 22.09], [7.215, 17.963, 22.123], [6.13, 20.41, 22.145], [4.935, 22.822, 21.964], [8.769, 20.304, 21.957], [7.562, 22.811, 22.154], [5.017, 7.395, 24.111], [7.815, 7.405, 24.169], [6.588, 9.818, 24.184], [5.431, 12.242, 24.161], [3.879, 9.819, 24.146], [8.19, 12.257, 24.218], [7.003, 14.693, 24.176], [5.832, 17.124, 24.169], [4.275, 14.691, 24.178], [8.587, 17.116, 24.136], [7.421, 19.557, 24.161], [6.208, 21.992, 24.179], [4.633, 19.528, 24.112], [8.991, 21.961, 24.117], [3.708, 8.22, 26.284], [6.456, 8.22, 26.284], [5.278, 10.65, 26.284], [4.1, 13.08, 26.284], [8.027, 10.65, 26.284], [6.849, 13.08, 26.284], [5.671, 15.51, 26.284], [4.493, 17.94, 26.284], [8.42, 15.51, 26.284], [7.242, 17.94, 26.284], [6.064, 20.37, 26.284], [4.886, 22.8, 26.284], [8.813, 20.37, 26.284], [7.634, 22.8, 26.284], [5.017, 7.41, 28.439], [7.766, 7.41, 28.439], [6.587, 9.84, 28.439], [5.409, 12.27, 28.439], [3.839, 9.84, 28.439], [8.158, 12.27, 28.439], [6.98, 14.7, 28.439], [5.802, 17.13, 28.439], [4.231, 14.7, 28.439], [8.551, 17.13, 28.439], [7.373, 19.56, 28.439], [6.195, 21.99, 28.439], [4.624, 19.56, 28.439], [8.944, 21.99, 28.439]]}, "run_times": ["search of a film's placings with PET-MAD (176 atoms): 181 s on 16 vCPUs (AMD EPYC).", "r²SCAN+rVV10 relaxation of a slab, 5 runs (56 to 176 atoms): 108 to 1,310 s each on 16 vCPUs (AMD EPYC).", "r²SCAN+rVV10 levels of a slab (176 atoms): 296 s on 16 vCPUs (Intel Xeon)."]}